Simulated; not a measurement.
{"reaction": "[TaO(OH)₃(H₂O)₂] + HSO₄⁻ + H⁺ ⇌ [Ta(SO₄)(OH)₃(H₂O)₂] + H₂O", "what": "Exchange of hydroxide, oxide or water for HSO₄⁻, and a proton, to give Ta(V) with 1 × sulfate, at a net charge of 0", "ligand": {"name": "sulfate", "as_a_neutral_molecule": "H₂SO₄", "SMILES_without_its_movable_protons,_and_with_its_donors_numbered": "[O-:1]S([O-:2])(=[O:3])=[O:4]"}, "about": "An equilibrium in water at 25 °C and infinite dilution, of the sort that decides what wet etches, cleans and polishes dissolve and keep in solution. A complex here has one central atom, and is given in its lowest form found, with whatever number of bound waters that has. Ions and ligands are crossed to fill series, so many of these species would really precipitate, polymerise or react further, or form too slowly to be seen, and none of that is considered.", "series": ["Exchange of hydroxide, oxide or water for HSO₄⁻, and a proton, to give M(V) with 1 × sulfate, at a net charge of 0", "Exchange of hydroxide, oxide or water for L, with a charge of −1, and a proton, to give Ta(V) with 1 × L, at a net charge of 0", "Exchange of hydroxide, oxide or water for HSO₄⁻, and a proton, to give Ta(V) with n × sulfate, at a net charge of 0", "Exchange of hydroxide, oxide or water for HSO₄⁻, and a proton, to give Ta(V) with 1 × sulfate, at a net charge of q"], "method": {"solvent": "There are two models of the water, both inside a continuum. The fuller one gives each solute 12 explicit outer waters, beyond any that are bound to its centre. The other has no outer waters. The continuum has no hydrogen bonds, and hydrates small or highly charged ions too weakly, so without outer waters a reaction that neutralises charge is often too favourable by many powers of ten.", "structures": "The learned potential OrbMol-v2, with a cheap continuum and corrections from DFT, searched the number of bound waters, the donors, the protons' places, the shape and the conformation. The lowest forms were then relaxed in B3LYP-D4 by PySCF, in C-PCM water with SMD's radii, with def2-SVP on H to F, def2-TZVP on heavier atoms (less the main groups' f functions), and diffuse functions on N, chalcogens and halogens. They were ranked by their free energy in ωB97M-V, the main method, less 8 kJ/mol for each bound water, which is our estimate of its gain from outer waters. The lowest was given outer waters, as were any close second and any likely form with one or two more bound waters, which may last only among outer ones. The lowest of those was then taken, by that method and the potential's vibrations, or by DFT's own where those were in doubt. It's used in every method. The model with no outer waters uses the form from which that cluster was begun, which needn't be its own lowest. Except under its clusters, a species is described below as it is with no outer waters.", "outer_waters": "The learned potential searched about 250 arrangements of the outer waters on that form, and B3LYP-D4 relaxed the whole of the likeliest cluster in which the solute keeps its protons and ligands. Its vibrations are from one-sided differences of DFT's forces, less the potential's estimate of their anharmonic error. A solute X has the chemical potential of X(H₂O)₁₂, less that of (H₂O)₁₂ at a twelfth of the liquid's concentration. One minimum so stands for the liquid's many arrangements. Bound waters may come off as it relaxes, which leaves more than 12 outer ones, and those further ones are subtracted at water's own chemical potential. The solute's conformation isn't searched again among the waters, so it may keep an inner hydrogen bond that they would really open. A free ligand, or an ion with only water's ligands, usually has the mean of two or three independent searches. Any CCSD(T) value with outer waters is ωB97M-V's, plus what CCSD(T) changes in the reaction without them, in which each proton is for this counted as H₃O⁺ less H₂O. There is none if a species has another form among the waters.", "free_energies": "All methods share the terms for nuclear motion: a rigid rotor with B3LYP-D4's unscaled harmonic vibrations, from differences of its forces, with Grimme's free-rotor entropy for modes under about 100 cm⁻¹. Small imaginary wavenumbers, which waters' nearly free turns often give, count as real. The terms include the spin's multiplicity and the symmetry number, which for a complex and its clusters is that of its donors on the nearest ideal polyhedron, halved if it's chiral and its ligand isn't. A linear complex has the whole molecule's, if that is larger. Other forms, conformers and orbital degeneracy aren't counted. Solutes are at 1 mol/L, and water is the pure liquid.", "stand_ins": "So it searched again, with a closed-shell element standing in for the centre, for the outer waters of [TaO(OH)₃(H₂O)₂], and for the outer waters of [Ta(SO₄)(OH)₃(H₂O)₂]. DFT relaxed both results with the real element, and the second was taken if it was clearly lower or a new form.", "energies": "Final energies are single points by PySCF, in the def2-TZVPD basis with density fitting, in SMD's continuum of water at 25 °C, with SMD18's radii for Br and I and at least 2 Å for each metal. Elements past Kr have def2's scalar-relativistic core potentials, and there is no other relativity, no spin–orbit coupling and no counterpoise correction. The second continuum is C-PCM, with 1.2 times the van der Waals radii (1.32 Å for H, and at least 2.4 Å for metals) and no surface tensions. The values in a vacuum are on the same structures. There most ions with two or more negative charges don't bind their last electrons, which only the basis holds in. CCSD(T) is a composite estimate of its basis limit in a vacuum, with ωB97M-V's solvation energy added: Hartree–Fock in quadruple zeta, MP2's correlation extrapolated from triple and quadruple zeta (both by PySCF), and Psi4's DLPNO-CCSD(T) less its local MP2 in triple zeta, with its normal cut-offs, but for a tight one on pairs and looser ones on triples. The bases are jun-cc-pV(n+d)Z for H, B to F and Al to Cl, cc-pwCVnZ for the d block, and aug-cc-pwCVnZ less its highest diffuse shell for the heavier p block, with core potentials from Cu on. The d block's outer cores and the heavier p block's d shells are correlated, and other cores are frozen. On 14 small reactions of ours, the local approximation was 0.014 eV (0.6% of their mean size) from canonical CCSD(T) on average, and at most 0.04 eV (3%), and bound every complex a little too weakly. The local approximation can err more for a metal's oxo ions than for other species. On seven such reactions it was within 0.04 eV of canonical CCSD(T) for four, and off by 1.0, 2.2 and 2.3 powers of ten for the rest, the last being for HMnO₄'s pKa with no outer waters, which it puts at −2.0 against the canonical −4.3 (about 50% off).", "water": "With outer waters, a water molecule's chemical potential is the step from (H₂O)₁₂ to (H₂O)₁₃, by the means of about 16 searches of each. Without them, it's that of one molecule in the continuum, at 55.34 mol/L.", "protons": "With outer waters, the proton's chemical potential is calculated, as the step from (H₂O)₁₂ to H⁺(H₂O)₁₂. Without them it isn't calculated: its hydration free energy is −1112.5 kJ/mol, which Tissandier and colleagues derived from measurements (as given by Kelly, Cramer and Truhlar, J. Phys. Chem. B 111, 408).", "properties": "Charges, spins and Wiberg's bond orders are of ωB97M-V's orbitals in SMD, in intrinsic atomic orbitals that are built on the free atoms' Hartree–Fock orbitals. The frontier levels are that calculation's too, where the lowest empty one is often a diffuse state, and the dipole is about the centre of mass.", "tests": "Of 464 species that were searched again with twice the starts, 13 came out over 14 kJ/mol lower with outer waters, which is 2.5 powers of ten in a constant, and 13 as much higher. The largest fall was 25 kJ/mol. Of 925 searches of outer waters on ions that had several, 1 ended over 25 kJ/mol above their middle one, or the lower of two. Such a stray is left out, but wouldn't be noticed in a complex with a ligand, which nearly always has only one. In 189 reactions with no outer waters, ωB97M-V/def2-QZVPPD was 2.9 kJ/mol from the main method on average (4.2% of their free energies' mean size). In 189 reactions with no outer waters, ωB97M-V by Psi4 was 0.9 kJ/mol from the main method on average (1.3% of their free energies' mean size).", "runs": "The runs below include those on rival forms, whose warnings needn't apply to the forms that are used."}, "results": [{"model": "with 12 outer waters", "equation": "[TaO(OH)₃(H₂O)₂] + HSO₄⁻ + H⁺ ⇌ [Ta(SO₄)(OH)₃(H₂O)₂] + H₂O", "known_error": "We found too few measured constants of this sort to check it. As a rough guide, this is the check of our binding constants. Against 553 binding constants that were measured, or follow from measured constants, ωB97M-V's values with 12 outer waters were 2.5 powers of ten off on average (50% of their mean size), with a mean error of +1.8.", "scatter": "Independent searches of one solute's outer waters scatter by about 6 kJ/mol, which here is a standard deviation of about 1.4 in the value.", "log₁₀ K of exchange": {"ωB97M-V": 3.9, "PBE0-D3(BJ)": 4.3, "r²SCAN-D4": 2.5}}, {"model": "with no outer waters", "equation": "[TaO(OH)₃(H₂O)₂] + HSO₄⁻ + H⁺ ⇌ [Ta(SO₄)(OH)₃(H₂O)₂] + H₂O", "known_error": "We found too few measured constants of this sort to check it. As a rough guide, this is the check of our binding constants. Against 553 binding constants that were measured, or follow from measured constants, ωB97M-V's values with no outer waters were 9.3 powers of ten off on average (185% of their mean size), with a mean error of +9.3.", "log₁₀ K of exchange": {"ωB97M-V": 5.7, "PBE0-D3(BJ)": 8.9, "r²SCAN-D4": 7.8, "LC-ωPBE-D3(BJ)": 9.3}, "in_another_continuum": {"ωB97M-V in C-PCM": 7.1}}], "free_energy's_parts_kJ_per_mol": {"ωB97M-V energy in a vacuum": -1489.7, "ωB97M-V SMD solvation": 275.6, "the protons' cited hydration": 1112.5, "B3LYP-D4 nuclear motion, with spin and symmetry": 68.9, "total with no outer waters": -32.7, "ωB97M-V change to the model with outer waters": 10.3, "total with 12 outer waters": -22.4}, "species": [{"species": "[TaO(OH)₃(H₂O)₂]", "spin": "singlet", "coordination_number": 6, "shape": "distorted octahedral", "opposite_each_other": ["H₂O and O", "H₂O and OH", "OH and OH"], "bonds_to_the_centre": [{"donor": "O", "B3LYP-D4_lengths_Å": [1.771], "ωB97M-V_bond_orders": [1.7]}, {"donor": "OH", "B3LYP-D4_lengths_Å": [1.96, 1.98, 1.981], "ωB97M-V_bond_orders": [0.83, 0.78, 0.77]}, {"donor": "H₂O", "B3LYP-D4_lengths_Å": [2.268, 2.445], "ωB97M-V_bond_orders": [0.3, 0.19]}], "ωB97M-V_charges_e": {"Ta": 1.89, "OH, on average": -0.46, "H₂O, on average": 0.16, "O": -0.81}, "most_positive_proton": {"on": "O", "ωB97M-V_charge_e": 0.441, "B3LYP-D4_bond_length_Å": 0.971}, "ωB97M-V_levels_eV": {"highest filled": -10.552, "lowest empty": 0.612}, "ωB97M-V_dipole_D": 18.75, "ωB97M-V_SMD_solvation_energy_kJ_per_mol": -246.6, "CCSD_T1_diagnostic": 0.0189, "B3LYP-D4_zero_point_energy_kJ_per_mol": 237.2, "symmetry_number": 1, "searched": {"relaxations by the learned potential": 264, "constitutions ranked by DFT": 14, "forms that DFT began to relax": 7}, "other_forms": [{"form": "[Ta(OH)₅(H₂O)]", "spin": "singlet", "shape": "octahedral", "donors": {"OH": 5, "H₂O": 1}, "free_energy_above_it_with_no_outer_waters_kJ_per_mol": {"ωB97M-V": -6.3, "PBE0-D3(BJ)": -4.6, "r²SCAN-D4": -7.1, "LC-ωPBE-D3(BJ)": -8.1}}, {"form": "[Ta(OH)₅]", "spin": "singlet", "shape": "trigonal bipyramidal", "donors": {"OH": 5}, "free_energy_above_it_with_no_outer_waters_kJ_per_mol": {"ωB97M-V": 4.1, "PBE0-D3(BJ)": -0.4, "r²SCAN-D4": 3.8, "LC-ωPBE-D3(BJ)": -0.5}}], "forms_compared_with_outer_waters": {"about": "Each is from its own search, and as DFT left it. Their free energies are by ωB97M-V and the learned potential's vibrations, and are unsure by about 10 kJ/mol. ", "forms": [{"form": "[TaO(OH)₃(H₂O)₂]", "spin": "singlet", "shape": "octahedral", "donors": {"OH": 3, "H₂O": 2, "O": 1}, "free_energy_kJ_per_mol": 0}, {"form": "[Ta(OH)₅(H₂O)]", "spin": "singlet", "shape": "octahedral", "donors": {"OH": 5, "H₂O": 1}, "free_energy_kJ_per_mol": 1}]}, "its_clusters_with_outer_waters": [{"hydrogen_bonds_given_to_the_outer_waters": 6, "hydrogen_bonds_taken_from_them": 4, "ωB97M-V_charge_on_them_e": 0.1, "B3LYP-D4_bonds_to_the_centre_Å": {"O": [1.796], "OH": [1.96, 1.962, 2.007], "H₂O": [2.196, 2.381]}, "ωB97M-V_chemical_potential_less_that_with_no_outer_waters_kJ_per_mol": -24.8}, {"hydrogen_bonds_given_to_the_outer_waters": 7, "hydrogen_bonds_taken_from_them": 6, "ωB97M-V_charge_on_them_e": 0.1, "B3LYP-D4_bonds_to_the_centre_Å": {"O": [1.787], "OH": [1.928, 1.988, 2.009], "H₂O": [2.242, 2.423]}, "ωB97M-V_chemical_potential_less_that_with_no_outer_waters_kJ_per_mol": -14.5}]}, {"species": "HSO₄⁻", "spin": "singlet", "the_ligands'_movable_protons_are_on": {"sulfuryl O": 1}, "most_positive_proton": {"on": "O", "ωB97M-V_charge_e": 0.426, "B3LYP-D4_bond_length_Å": 0.975}, "ωB97M-V_most_negative_donor's_charge_e": -1.05, "ωB97M-V_levels_eV": {"highest filled": -10.128, "lowest empty": 0.955}, "ωB97M-V_dipole_D": 4.09, "ωB97M-V_SMD_solvation_energy_kJ_per_mol": -285.1, "CCSD_T1_diagnostic": 0.0152, "B3LYP-D4_zero_point_energy_kJ_per_mol": 70.0, "symmetry_number": 1, "searched": {"relaxations by the learned potential": 176, "constitutions ranked by DFT": 1, "forms that DFT began to relax": 2}, "its_clusters_with_outer_waters": [{"hydrogen_bonds_given_to_the_outer_waters": 1, "hydrogen_bonds_taken_from_them": 7, "ωB97M-V_charge_on_them_e": -0.15, "ωB97M-V_chemical_potential_less_that_with_no_outer_waters_kJ_per_mol": 0.4}, {"hydrogen_bonds_given_to_the_outer_waters": 1, "hydrogen_bonds_taken_from_them": 5, "ωB97M-V_charge_on_them_e": -0.09, "ωB97M-V_chemical_potential_less_that_with_no_outer_waters_kJ_per_mol": -2.5}, {"hydrogen_bonds_given_to_the_outer_waters": 1, "hydrogen_bonds_taken_from_them": 6, "ωB97M-V_charge_on_them_e": -0.1, "ωB97M-V_chemical_potential_less_that_with_no_outer_waters_kJ_per_mol": -0.9}]}, {"species": "[Ta(SO₄)(OH)₃(H₂O)₂]", "spin": "singlet", "coordination_number": 6, "shape": "distorted octahedral", "opposite_each_other": ["H₂O and OH", "H₂O and OH", "OH and sulfuryl O of SO₄"], "bonds_to_the_centre": [{"donor": "sulfuryl O of SO₄", "B3LYP-D4_lengths_Å": [2.008], "ωB97M-V_bond_orders": [0.67]}, {"donor": "OH", "B3LYP-D4_lengths_Å": [1.891, 1.896, 1.902], "ωB97M-V_bond_orders": [1.03, 1.01, 1.0]}, {"donor": "H₂O", "B3LYP-D4_lengths_Å": [2.209, 2.238], "ωB97M-V_bond_orders": [0.37, 0.33]}], "ωB97M-V_charges_e": {"Ta": 2.02, "SO₄": -1.36, "OH, on average": -0.32, "H₂O, on average": 0.15}, "most_positive_proton": {"on": "O", "ωB97M-V_charge_e": 0.445, "B3LYP-D4_bond_length_Å": 0.971}, "ωB97M-V_levels_eV": {"highest filled": -10.477, "lowest empty": 0.611}, "ωB97M-V_dipole_D": 18.19, "ωB97M-V_SMD_solvation_energy_kJ_per_mol": -225.3, "CCSD_T1_diagnostic": 0.018, "B3LYP-D4_zero_point_energy_kJ_per_mol": 275.9, "symmetry_number": 1, "searched": {"relaxations by the learned potential": 660, "constitutions ranked by DFT": 69, "forms that DFT began to relax": 12}, "other_forms": [{"form": "[Ta(SO₄)(OH)₃(H₂O)]", "spin": "singlet", "shape": "octahedral", "donors": {"sulfuryl O of SO₄": 2, "OH": 3, "H₂O": 1}, "free_energy_above_it_with_no_outer_waters_kJ_per_mol": {"ωB97M-V": 4.8, "PBE0-D3(BJ)": 8.1, "r²SCAN-D4": 10.2, "LC-ωPBE-D3(BJ)": 4.7}}], "B3LYP-D4_harmonic_wavenumbers_cm⁻¹": "45 74 113 118 151 166 168 182 193 207 227 234 245 253 269 282 296 330 339 375 390 435 445 448 473 566 574 598 637 643 665 680 697 849 861 904 1014 1122 1215 1582 1590 3207 3283 3785 3786 3798 3801 3810", "B3LYP-D4_atoms_Å": "Ta 0.000 0.000 0.000; O 1.149 0.555 1.551; S 1.038 1.131 3.012; O 2.391 1.276 3.503; O 0.242 0.142 3.753; O 0.325 2.410 2.864; O 1.040 0.900 -1.298; O -1.161 -0.857 1.711; O -1.613 -0.251 -0.965; O 0.762 -1.729 -0.214; O -1.000 1.861 0.644; H 0.816 1.271 -2.165; H -2.125 -0.745 1.721; H -0.816 -0.617 2.613; H -2.515 0.089 -0.859; H 0.538 -2.549 0.253; H -0.657 2.267 1.489; H -1.970 1.911 0.655", "its_clusters_with_outer_waters": [{"hydrogen_bonds_given_to_the_outer_waters": 5, "hydrogen_bonds_taken_from_them": 7, "ωB97M-V_charge_on_them_e": 0.17, "B3LYP-D4_bonds_to_the_centre_Å": {"sulfuryl O of SO₄": [2.042], "OH": [1.866, 1.869, 1.942], "H₂O": [2.213, 2.24]}, "ωB97M-V_chemical_potential_less_that_with_no_outer_waters_kJ_per_mol": -12.3}], "the_first_cluster's_B3LYP-D4_atoms_Å": "Ta 0.000 0.000 0.000; O 0.718 0.136 1.907; S 0.267 0.507 3.342; O 1.419 0.331 4.208; O -0.845 -0.401 3.666; O -0.180 1.914 3.278; O 1.255 1.171 -0.740; O -1.603 -1.021 1.134; O -1.354 0.037 -1.392; O 0.823 -1.621 -0.419; O -1.100 1.818 0.710; H 1.445 2.166 -0.642; H -2.533 -0.849 0.817; H -1.571 -0.927 2.115; H -2.313 -0.035 -1.173; H 0.615 -2.451 -0.960; H -0.797 2.130 1.593; H -2.109 1.862 0.751; O -3.779 -0.238 -0.142; H -4.631 -0.672 -0.300; H -3.961 0.646 0.265; O -3.696 4.523 -0.428; H -2.781 4.421 -0.786; H -4.275 4.518 -1.205; O 1.668 3.709 -0.438; H 0.797 4.038 -0.749; H 1.645 3.818 0.546; O -1.069 3.980 -1.143; H -1.093 3.444 -1.973; H -1.057 3.290 -0.447; O -1.100 -1.809 -3.501; H -2.000 -2.011 -3.798; H -1.210 -1.132 -2.796; O 0.224 -3.617 -1.964; H -0.386 -4.248 -1.552; H -0.330 -3.084 -2.592; O -3.340 0.131 4.826; H -3.969 -0.462 4.387; H -2.463 -0.120 4.464; O -3.048 2.604 3.609; H -2.078 2.536 3.531; H -3.289 1.768 4.074; O -3.676 2.184 0.993; H -3.578 2.387 1.960; H -3.792 3.046 0.519; O -1.094 2.162 -3.220; H -1.203 1.384 -2.629; H -1.886 2.164 -3.780; O 1.642 3.866 2.309; H 1.008 3.226 2.695; H 1.378 4.727 2.667; O 2.617 -2.235 4.411; H 1.930 -2.819 4.765; H 2.187 -1.357 4.359"}], "run_times": ["a search by a learned potential (OrbMol-v2, with a cheap continuum), with single points by B3LYP-D4 in C-PCM water in PySCF, 3 runs (3 to 14 atoms): 18 to 81 s each on 8 vCPUs (AMD EPYC, Intel Xeon).", "relaxation of the likeliest forms by B3LYP-D4 in C-PCM water, in PySCF, 4 runs (14 to 21 atoms): 346 to 554 s each on 8 vCPUs (AMD EPYC).", "a search by a learned potential (OrbMol-v2, with a cheap continuum), with single points and forces by B3LYP-D4 in C-PCM water in PySCF (20 atoms): 181 s on 8 vCPUs (AMD EPYC).", "relaxation of the likeliest forms by B3LYP-D4 in C-PCM water, in PySCF, 3 runs (3 to 11 atoms): 17 to 54 s each on 4 vCPUs (AMD EPYC, Intel Xeon).", "vibrations by B3LYP-D4 in C-PCM water, in PySCF, 3 runs (3 to 11 atoms): 5 to 230 s each on 4 vCPUs (AMD EPYC, Intel Xeon).", "def2-TZVPD single points in PySCF, in four functionals in SMD water, and in ωB97M-V also in C-PCM and a vacuum, 14 runs (3 to 21 atoms): 11 to 892 s each on 4 vCPUs (AMD EPYC).", "vibrations by B3LYP-D4 in C-PCM water, in PySCF, 4 runs (14 to 18 atoms): 143 to 465 s each on 16 vCPUs (AMD EPYC, Intel Xeon).", "a search for forms with more bound waters by a learned potential (OrbMol-v2, with a cheap continuum), with single points by B3LYP-D4 in C-PCM water in PySCF, 2 runs (17 to 21 atoms): 41 to 73 s each on 8 vCPUs (AMD EPYC).", "a search of outer waters by a learned potential (OrbMol-v2, with a cheap continuum), 8 runs (42 to 54 atoms): 442 to 1,352 s each on 32 vCPUs (AMD EPYC, Intel Xeon).", "relaxation with outer waters by B3LYP-D4 in C-PCM water, in PySCF, 13 runs (42 to 54 atoms): 409 to 1,206 s each on 16 vCPUs (AMD EPYC, Intel Xeon).", "a search of outer waters by a learned potential (OrbMol-v2, with a cheap continuum), with a closed-shell stand-in for the centre, 5 runs (50 to 54 atoms): 758 to 1,779 s each on 32 vCPUs (AMD EPYC, Intel Xeon).", "def2-TZVPD single points in PySCF, in three functionals in SMD water, 7 runs (42 to 50 atoms): 428 to 1,145 s each on 16 vCPUs (AMD EPYC).", "vibrations with outer waters by B3LYP-D4 in C-PCM water, in PySCF, 10 runs (42 to 54 atoms): 1,261 to 2,136 s each on 32 vCPUs (AMD EPYC, Intel Xeon).", "a search by a learned potential (OrbMol-v2, with a cheap continuum), with single points by B3LYP-D4 in C-PCM water in PySCF (21 atoms): 339 s on 16 vCPUs (Intel Xeon).", "a search by a learned potential (OrbMol-v2, with a cheap continuum), with single points and forces by B3LYP-D4 in C-PCM water in PySCF, 2 runs (21 atoms): 479 to 532 s each on 16 vCPUs (AMD EPYC).", "def2-TZVPD single points in PySCF, in three functionals in SMD water (54 atoms): 851 s on 32 vCPUs (AMD EPYC)."]}